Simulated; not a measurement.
{"formula": "C10H15N3O8", "space_group": "P1", "property": "effective masses", "method": {"name": "r²SCAN+rVV10 without spin–orbit coupling or phonons, as the bare bands' conductivity masses, averaged over each edge's carriers at 300 K", "program": "The DFT code and BoltzTraP2 26.3.1"}, "notes": ["A carrier's mass is the harmonic mean over directions.", "The distance to the next band is the least at one k-point, among the states within 0.1 eV of the edge.", "A density-of-states mass gives the effective density of states at 300 K, and can lie under the conductivity mass where a band isn't parabolic.", "Values are capped at 50 mₑ. A heavier mass is only rough, and the interpolation's noise can make it far too light.", "Coordinates of k are in the reciprocal axes of the conventional cell.", "The remaining notes are on the crystal's structure and ground state.", "In a crystal of molecules, the gap in r²SCAN+rVV10 was typically 35 to 45% narrower than by G₀W₀ in our tests."], "values": {"electron_mass_mₑ": 12, "electron_masses_by_direction_mₑ": {"at 12° from [111]": 7.4, "at 24° from [1−11]": 13, "at 28° from [11−1]": 20}, "electron_density_of_states_mass_mₑ": 8.9, "effective_density_of_conduction_states_at_300_K_per_cm3": 6.6e+20, "conduction_bottom_at": "zone-boundary point k = (0.5, 0.5, 0.5)", "distance_to_the_next_conduction_band_eV": 0.26, "hole_mass_mₑ": 8.4, "hole_masses_by_direction_mₑ": {"at 7° from [1−10]": 3.4, "at 24° from [11−1]": 20, "at 19° from c": "over 50"}, "hole_density_of_states_mass_mₑ": 11, "effective_density_of_valence_states_at_300_K_per_cm3": 9.3e+20, "valence_top_at": "zone-boundary point k = (0.5, 0.5, 0.5)", "distance_to_the_next_valence_band_eV": 0.04}, "structure": {"cell": {"a": 5.199, "b": 7.636, "c": 8.178, "alpha": 71.05, "beta": 76.94, "gamma": 80.51}, "sites": [["C", "1a", 0, 0, 0], ["C", "1a", 0.0265, 0.0727, 0.1501], ["C", "1a", 0.5199, 0.4144, 0.2788], ["C", "1a", 0.5498, 0.1104, 0.333], ["C", "1a", 0.7328, 0.3396, 0.6309], ["C", "1a", 0.7794, 0.1713, 0.2237], ["C", "1a", 0.7991, 0.5409, 0.5776], ["C", "1a", 0.8457, 0.5731, 0.7451], ["C", "1a", 0.8764, 0.815, 0.0774], ["C", "1a", 0.9456, 0.7633, 0.6931], ["H", "1a", 0.0984, 0.9558, 0.2541], ["H", "1a", 0.1791, 0.1695, 0.0983], ["H", "1a", 0.2019, 0.4385, 0.765], ["H", "1a", 0.2072, 0.2642, 0.4451], ["H", "1a", 0.2663, 0.9039, 0.8079], ["H", "1a", 0.3486, 0.0989, 0.8276], ["H", "1a", 0.4, 0.8972, 0.9794], ["H", "1a", 0.4517, 0.5562, 0.2756], ["H", "1a", 0.4877, 0.9726, 0.3921], ["H", "1a", 0.6251, 0.6331, 0.5359], ["H", "1a", 0.6542, 0.5729, 0.8346], ["H", "1a", 0.8235, 1.0296, 0.6306], ["H", "1a", 0.8896, 0.4544, 0.1219], ["H", "1a", 0.8795, 0.1023, 0.9135], ["H", "1a", 0.9983, 0.5945, 0.3326], ["O", "1a", 0.0201, 0.4324, 0.8319], ["O", "1a", 0.0355, 0.6688, 0.0993], ["O", "1a", 0.0317, 0.5775, 0.4502], ["O", "1a", 0.1802, 0.784, 0.6729], ["O", "1a", 0.516, 0.3019, 0.731], ["O", "1a", 0.6291, 0.8231, 0.1219], ["O", "1a", 0.7541, 0.8993, 0.6714], ["O", "1a", 0.9035, 0.2226, 0.5753], ["N", "1a", 0.2694, 0.9732, 0.8966], ["N", "1a", 0.3931, 0.2637, 0.3644], ["N", "1a", 0.7523, 0.3613, 0.1924]], "relaxed_in": "r²SCAN+rVV10", "starting_structure": "a measured one from the Crystallography Open Database"}, "ground_state": {"method": "r²SCAN+rVV10", "program": "dft", "energy_above_hull_meV_per_atom": 161, "magnetic_order": "none"}, "notes_on_the_results": {"notes": ["Holes, whose edge lies at the zone-boundary point k = (0.5, 0.5, 0.5): 3.43 mₑ at 7° from [1−10], 20.5 at 24° from [11−1] and 60 at 19° from c, with a harmonic mean of 8.41. Their density-of-states mass, with all bands and valleys, is 11.1 mₑ. At the edge's own wavevector, the next band lies 0.11 eV lower. Among the states within 0.1 eV of the edge, that vertical distance falls to about 0.04 eV.", "The remaining notes are on the crystal's structure and ground state.", "Its volume ends 6% smaller than in the measured structure from which it began. The calculation leaves out thermal and zero-point expansion."], "on_the_method": {"known_error": "We have no test on crystals of molecules or on bands as narrow as its electrons' and holes', whose masses depend strongly on the functional, and whose real carriers often hop as small polarons."}}, "run_times": {"this_property": ["r²SCAN+rVV10 single point with band energies, 4 runs (36 atoms, 36 k-points): from 25 s (bands at 293 k-points) to 66 s (bands at 100 k-points) on 16 vCPUs, summing to 2.5 min.", "BoltzTraP2, band interpolation and Boltzmann transport (36 atoms, 6 bands, 361 irreducible k-points): 7 s on 4 vCPUs (AMD EPYC).", "Together these used 40 vCPU-minutes."]}}